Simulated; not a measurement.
{"formula": "Pd5AgGa3", "space_group": "P6_3/mcm", "property": "optical response and colour of a metal", "method": {"name": "r²SCAN", "program": "dft", "known_error": "In our tests on 21 metals, its reflectance near 633 nm missed the measured one by 4 percentage points in the median, but by 19 to 28 in copper, TiN and AuAl₂, and in an earlier test by 38 in VN."}, "notes": ["The spectrum is that of independent particles, without local fields or spin–orbit coupling. The free electrons' damping isn't calculated, but taken as 0.1 eV. The transitions between bands are smeared by 0.1 eV, and their lifetimes, which would smooth peaks and dips, are left out.", "A reflectance is a flat surface's at normal incidence, and the colour is that of its mirror reflection in daylight. They and ε are means over polarisations. The film is free-standing and has that mean ε, and the sunlight is AM1.5G. The sphere is far smaller than the wavelength, and a value for a range is a mean over photon energy.", "The lowest plasmon is taken as the first energy at which ε₁ rises through zero with an ε₂ under 2, or under 5 if that zero is sharp. The strongest peak of energy loss can lie far higher. Over 8 eV ε₁ often grazes zero, so the plasmon can be many eV wide, and another zero could have counted. Its energy hasn't been tested against measurement."], "structure": {"cell": {"a": 7.502, "c": 5.52}, "sites": [["Pd", "4d", "1/3", "2/3", 0], ["Pd", "6g", 0.3183, 0, 0.25], ["Ag", "2b", 0, 0, 0], ["Ga", "6g", 0.6459, 0, 0.25]], "relaxed_in": "r²SCAN", "starting_structure": "a calculated one from the Alexandria database"}, "values": {"unscreened_plasma_energy_of_free_electrons_eV": 5.27, "least_unscreened_plasma_energy_over_polarisations_eV": 4.87, "polarisation_of_plasmon_and_onset": "across c", "lowest_plasmon_eV": 12.48, "interband_onset_eV": null, "reflectance_percent": {"450 nm": 49, "550 nm": 55, "633 nm": 61, "650 nm": 63}, "permittivity_at_633_nm": {"ε1": -6.7, "ε2": 12}, "interband_ε2": {"0.5 eV": 111, "0.75 eV": 45, "1 eV": 32, "1.25 eV": 24, "1.5 eV": 16, "2 eV": 11, "3 eV": 8.6, "5 eV": 6.2}, "plasmonic_quality_−ε1/ε2_at_633_nm": 0.57, "colour_CIELAB": {"L*": 79, "a*": 3, "b*": 6, "C*": 7}, "sunlight_absorbed_by_an_opaque_piece_percent": 33, "daylight_through_a_10_nm_film_percent": 35, "width_of_hyperbolic_range_eV": 0.0, "absorption_of_a_small_sphere_in_water_um2_per_um3": {"400 to 700 nm": 25, "700 to 1350 nm": 4.2}, "mean_interband_ε2_from_800_to_2500_nm": 39}, "ground_state": {"method": "r²SCAN", "program": "dft", "energy_above_hull_meV_per_atom": 57, "magnetic_order": "none"}, "notes_on_the_results": {"notes": ["The free electrons' plasma energy is 5.27 eV (5.5 across c and 4.9 along c). The plasmon is given for light polarised across c, where the crystal conducts best. That polarisation's ε₁ first rises through zero at 4.11 eV, but with an ε₂ of 6.0 that is too damped to count as a plasmon. The lowest zero that is sharp, or has little loss, is the plasmon at 12.48 eV.", "For light polarised across c, the ε₂ of the transitions between bands is already over 1 at 0.3 eV, the lowest energy that is looked at, so no onset is given. A clear window, in which it stays under 1 just above the plasmon, is looked for only where the plasmon lies under 5 eV.", "At 633 nm, depending on the polarisation, it reflects 63% across c and 57% along c, a contrast of 7 points by the unrounded values.", "The absorption of a small sphere of it in water has no strong, clear peak between 0.5 and 5 eV, but rises to 57 μm² per μm³ by 5 eV. The sphere's plasmon needs ε₁ near −3.5 and a small ε₂.", "From 5.92 eV to 6.86 eV, ε₁ is negative for one polarisation and positive for another, and that is the widest of several such stretches. But to count as hyperbolic it has to be larger in size than ε₂ in both, and no such range is 0.05 eV wide. Within that stretch it comes nearest at 6.36 eV, where ε is −0.43 + 5.6i across c and 0.70 + 6.2i along c."]}, "run_times": {"this_property": ["r²SCAN single point with independent-particle optics (18 atoms, 288 k-points, 284 bands, k·p interpolation between the k-points): 6.2 min on 4 vCPUs (Intel Xeon)."]}}